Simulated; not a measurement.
{"series": "Ions by the loss of Me from GaMeFₙ, in the gas", "what_changes": "the number of F ligands, n", "about": "These values are gathered from the members' own records, and the series may have further members that aren't given here. A pair of members is compared in the methods that have both. The methods disagree on it if two put it in opposite orders, each by more than any stated margin, and it's otherwise too close to tell if one is within that margin. Signs are counted likewise. A percentage is null where the mean size is within the margin. Agreement between methods doesn't show that they're right.", "quantities": [{"quantity": "the threshold at 0 K of dissociative attachment, with the electron on what is lost, in eV", "methods_and_checks": ["A threshold is the least energy that an electron has to bring for the parts at rest, with no barrier or resonance calculated, and a negative one means that the step gives out energy. Single points in PySCF, in a triple-zeta basis with diffuse functions (quadruple zeta for CCSD(T)), on ωB97X-D3(BJ) structures, with a shared spin–orbit shift and, unless the value is vertical, zero-point energy. A member may never have been made. Each ion has the lowest form that any start reached. Other isomers weren't searched for, and may lie lower. Thresholds of attachment aren't checked against measurements."], "members": [{"member": "e⁻ + GaMe → Ga + CH3⁻", "ωB97M-V": 2.62, "PBE0-D3(BJ)": 2.68, "r²SCAN-D4": 2.62, "B2GP-PLYP-D3(BJ)": 2.68, "CCSD(T)": 2.61}, {"member": "e⁻ + GaMeF → GaF + CH3⁻", "ωB97M-V": 0.62, "PBE0-D3(BJ)": 0.86, "r²SCAN-D4": 0.88, "B2GP-PLYP-D3(BJ)": 0.75, "CCSD(T)": 0.63}, {"member": "e⁻ + GaMeF2 → GaF2 + CH3⁻", "ωB97M-V": 3.26, "PBE0-D3(BJ)": 3.3, "r²SCAN-D4": 3.2, "B2GP-PLYP-D3(BJ)": 3.33, "CCSD(T)": 3.32}], "agreement": {"margin": 0.05, "all methods": {"on_each_member's_sign": {"agree": 3, "disagree": 0}, "on_each_pair's_order": {"agree": 3, "disagree": 0}}, "PBE0-D3(BJ) against ωB97M-V": {"on_each_member's_sign": {"agree": 3, "disagree": 0}, "on_each_pair's_order": {"agree": 3, "disagree": 0}, "mean_difference": 0.113, "mean_absolute_difference_as_percent_of_the_mean_size": 5.2, "mean_absolute_difference_in_changes_between_members_as_percent_of_their_mean_size": 7.6}, "r²SCAN-D4 against ωB97M-V": {"on_each_member's_sign": {"agree": 3, "disagree": 0}, "on_each_pair's_order": {"agree": 3, "disagree": 0}, "mean_difference": 0.0667, "mean_absolute_difference_as_percent_of_the_mean_size": 4.9, "mean_absolute_difference_in_changes_between_members_as_percent_of_their_mean_size": 12.1}, "B2GP-PLYP-D3(BJ) against ωB97M-V": {"on_each_member's_sign": {"agree": 3, "disagree": 0}, "on_each_pair's_order": {"agree": 3, "disagree": 0}, "mean_difference": 0.0867, "mean_absolute_difference_as_percent_of_the_mean_size": 4.0, "mean_absolute_difference_in_changes_between_members_as_percent_of_their_mean_size": 2.7}, "CCSD(T) against ωB97M-V": {"on_each_member's_sign": {"agree": 3, "disagree": 0}, "on_each_pair's_order": {"agree": 3, "disagree": 0}, "mean_difference": 0.02, "mean_absolute_difference_as_percent_of_the_mean_size": 1.2, "mean_absolute_difference_in_changes_between_members_as_percent_of_their_mean_size": 2.7}}}, {"quantity": "the threshold at 0 K of dissociative ionisation, in eV", "methods_and_checks": ["A threshold is the least energy that an electron has to bring for the parts at rest, with no barrier or resonance calculated, and a negative one means that the step gives out energy. Single points in PySCF, in a triple-zeta basis with diffuse functions (quadruple zeta for CCSD(T)), on ωB97X-D3(BJ) structures, with a shared spin–orbit shift and, unless the value is vertical, zero-point energy. A member may never have been made. Each ion has the lowest form that any start reached. Other isomers weren't searched for, and may lie lower. The check that follows covers only the members that are marked as within it. On 16 measured thresholds of dissociative ionisation (of halomethanes, three hydrides and three carbonyls), ωB97M-V is off by a mean of 0.25 eV (2.1%), which passes the limit of 3% that was set beforehand, as do its trends."], "members": [{"member": "e⁻ + GaMe → Ga⁺ + CH3 + 2 e⁻", "ωB97M-V": 8.59, "PBE0-D3(BJ)": 8.64, "r²SCAN-D4": 8.66, "B2GP-PLYP-D3(BJ)": 8.58, "CCSD(T)": 8.64}, {"member": "e⁻ + GaMeF → GaF⁺ + CH3 + 2 e⁻", "ωB97M-V": 11.3, "PBE0-D3(BJ)": 11.27, "r²SCAN-D4": 11.23, "B2GP-PLYP-D3(BJ)": 11.22, "CCSD(T)": 11.3}, {"member": "e⁻ + GaMeF2 → GaF2⁺ + CH3 + 2 e⁻", "ωB97M-V": 12.58, "PBE0-D3(BJ)": 12.53, "r²SCAN-D4": 12.45, "B2GP-PLYP-D3(BJ)": 12.51, "CCSD(T)": 12.6}], "agreement": {"margin": 0.05, "all methods": {"on_each_member's_sign": {"agree": 3, "disagree": 0}, "on_each_pair's_order": {"agree": 3, "disagree": 0}}, "PBE0-D3(BJ) against ωB97M-V": {"on_each_member's_sign": {"agree": 3, "disagree": 0}, "on_each_pair's_order": {"agree": 3, "disagree": 0}, "mean_difference": -0.01, "mean_absolute_difference_as_percent_of_the_mean_size": 0.4, "mean_absolute_difference_in_changes_between_members_as_percent_of_their_mean_size": 2.5}, "r²SCAN-D4 against ωB97M-V": {"on_each_member's_sign": {"agree": 3, "disagree": 0}, "on_each_pair's_order": {"agree": 3, "disagree": 0}, "mean_difference": -0.0433, "mean_absolute_difference_as_percent_of_the_mean_size": 0.8, "mean_absolute_difference_in_changes_between_members_as_percent_of_their_mean_size": 5.0}, "B2GP-PLYP-D3(BJ) against ωB97M-V": {"on_each_member's_sign": {"agree": 3, "disagree": 0}, "on_each_pair's_order": {"agree": 3, "disagree": 0}, "mean_difference": -0.0533, "mean_absolute_difference_as_percent_of_the_mean_size": 0.5, "mean_absolute_difference_in_changes_between_members_as_percent_of_their_mean_size": 1.8}, "CCSD(T) against ωB97M-V": {"on_each_member's_sign": {"agree": 3, "disagree": 0}, "on_each_pair's_order": {"agree": 3, "disagree": 0}, "mean_difference": 0.0233, "mean_absolute_difference_as_percent_of_the_mean_size": 0.2, "mean_absolute_difference_in_changes_between_members_as_percent_of_their_mean_size": 1.3}}}, {"quantity": "the threshold at 0 K of dissociative attachment, with the electron on what remains, in eV", "methods_and_checks": ["A threshold is the least energy that an electron has to bring for the parts at rest, with no barrier or resonance calculated, and a negative one means that the step gives out energy. Single points in PySCF, in a triple-zeta basis with diffuse functions (quadruple zeta for CCSD(T)), on ωB97X-D3(BJ) structures, with a shared spin–orbit shift and, unless the value is vertical, zero-point energy. A member may never have been made. Each ion has the lowest form that any start reached. Other isomers weren't searched for, and may lie lower. Thresholds of attachment aren't checked against measurements."], "members": [{"member": "e⁻ + GaMe → Ga⁻ + CH3", "note": "One determinant may give only part of the spin–orbit lowering of the free Ga⁻, so thresholds that produce it may be too high.", "ωB97M-V": 2.49, "PBE0-D3(BJ)": 2.27, "r²SCAN-D4": 2.07, "B2GP-PLYP-D3(BJ)": 2.46, "CCSD(T)": 2.41}, {"member": "e⁻ + GaMeF2 → GaF2⁻ + CH3", "ωB97M-V": 0.39, "PBE0-D3(BJ)": 0.44, "r²SCAN-D4": 0.3, "B2GP-PLYP-D3(BJ)": 0.44, "CCSD(T)": 0.47}], "agreement": {"margin": 0.05, "all methods": {"on_each_member's_sign": {"agree": 2, "disagree": 0}, "on_each_pair's_order": {"agree": 1, "disagree": 0}}, "PBE0-D3(BJ) against ωB97M-V": {"on_each_member's_sign": {"agree": 2, "disagree": 0}, "on_each_pair's_order": {"agree": 1, "disagree": 0}, "mean_difference": -0.085, "mean_absolute_difference_as_percent_of_the_mean_size": 9.4, "mean_absolute_difference_in_changes_between_members_as_percent_of_their_mean_size": 12.9}, "r²SCAN-D4 against ωB97M-V": {"on_each_member's_sign": {"agree": 2, "disagree": 0}, "on_each_pair's_order": {"agree": 1, "disagree": 0}, "mean_difference": -0.255, "mean_absolute_difference_as_percent_of_the_mean_size": 17.7, "mean_absolute_difference_in_changes_between_members_as_percent_of_their_mean_size": 15.7}, "B2GP-PLYP-D3(BJ) against ωB97M-V": {"on_each_member's_sign": {"agree": 2, "disagree": 0}, "on_each_pair's_order": {"agree": 1, "disagree": 0}, "mean_difference": 0.01, "mean_absolute_difference_as_percent_of_the_mean_size": 2.8, "mean_absolute_difference_in_changes_between_members_as_percent_of_their_mean_size": 3.8}, "CCSD(T) against ωB97M-V": {"on_each_member's_sign": {"agree": 2, "disagree": 0}, "on_each_pair's_order": {"agree": 1, "disagree": 0}, "mean_difference": 0.0, "mean_absolute_difference_as_percent_of_the_mean_size": 5.6, "mean_absolute_difference_in_changes_between_members_as_percent_of_their_mean_size": 7.6}}}]}